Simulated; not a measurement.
{"formula": "CoAl", "space_group": "Pm-3m", "property": "relaxed structure and ground state", "method": {"name": "PBE0", "program": "dft", "in_general": "The crystal is relaxed with density functional theory in a plane-wave PAW code, using PBE0, a hybrid functional with a quarter of exact exchange, with spin. DFT starts from a learned potential's guess (PET-MAD or PET-OMat) where that lies near the starting structure, and from the starting structure too where the guess goes far. A few collinear magnetic orders are tried wherever a moment survives, and the relaxation keeps the starting symmetry unless such an order lowers it. All this is at 0 K, for perfectly ordered crystals, without zero-point energy, spin–orbit coupling, a Hubbard U or long-range dispersion forces. Here r²SCAN relaxes each crystal first and searches its magnetic orders. PBE0 then relaxes it again on a coarser k-mesh, and its energy is corrected to the usual mesh by the change that r²SCAN shows between the two. In HSE06, where we tested it, that leaves an error of about 2 meV per atom in an insulator, and up to 20 in a metal. Where both functionals give a crystal no moments and a gap of over 0.15 eV, and r²SCAN shows that the coarser mesh displaces its structure, that is corrected in the same way.", "caveats": ["In a magnetic alloy or element, PBE0 has several states of the d orbitals, and one of lower symmetry may lie below this one. In our tests in HSE06 one did in four of eight such metals, by 0.04 to 0.21 eV per atom.", "The hcp Co that was compared keeps the crystal's symmetry. In our tests in HSE06, a state of its d orbitals with lower symmetry lay up to 0.11 eV per atom below that, though still above fcc Co."]}, "notes": ["In a magnetic alloy or element, PBE0 has several states of the d orbitals, and one of lower symmetry may lie below this one. In our tests in HSE06 one did in four of eight such metals, by 0.04 to 0.21 eV per atom.", "PBE0 began from r²SCAN's result, and ran on a coarser k-mesh. Its energy is corrected to the usual mesh by the change that r²SCAN shows between the two, which in a metal leaves it uncertain by 5 to 20 meV per atom.", "The hcp Co that was compared keeps the crystal's symmetry. In our tests in HSE06, a state of its d orbitals with lower symmetry lay up to 0.11 eV per atom below that, though still above fcc Co."], "structure": {"cell": {"a": 2.873}, "sites": [["Co", "1a", 0, 0, 0], ["Al", "1b", 0.5, 0.5, 0.5]], "relaxed_in": "PBE0", "starting_structure": "a calculated one from the Open Quantum Materials Database", "before_relaxation": {"space_group": "Pm-3m", "cell": {"a": 2.82}, "sites": [["Co", "1a", 0, 0, 0], ["Al", "1b", 0.5, 0.5, 0.5]]}}, "values": {"volume_Å3_per_atom": 11.86, "density_g_per_cm3": 6.01, "formation_energy_eV_per_atom": -0.526, "band_gap_eV": 0.0, "magnetic_order": "antiferromagnetic", "net_spin_moment_μB_per_formula_unit": 0.0, "largest_atomic_spin_moment_μB": 1.33}, "notes_on_the_results": {"notes": ["Relaxed CoAl: space group Pm-3m, 2 atoms in the primitive cell, 11.86 Å³ per atom, 6.01 g/cm³", "Neighbours: Co has 8 Al at 2.49 Å and 6 Co at 2.87 Å. Al has 8 Co at 2.49 Å and 6 Al at 2.87 Å.", "Formation energy: −0.526 eV per atom, from ferromagnetic fcc Co (space group Fm-3m; PBE0 puts this form 130 meV per atom lower than hcp Co) and fcc Al (space group Fm-3m).", "Magnetism: antiferromagnetic, with no net moment. Spins are opposed in 2/3 of the Co–Co pairs at 2.87 Å and in 2/3 at 4.06 Å. The spins form alternating (110) layers, 2.0 Å apart. The moments within atomic spheres, whose radii are about 0.4 of each atom's shortest bond and so grow with it, are Co ±1.33 μB. This order is the lowest that a search in r²SCAN found from six collinear starts. In r²SCAN itself, the best order with opposed spins lies 21 meV per Co below parallel spins.", "This order strains the crystal by up to 2.4%, which is averaged out in the structure above.", "r²SCAN had relaxed the crystal to 11.37 Å³ per atom.", "Band gap (PBE0): none, so it is a metal."]}, "run_times": {"this_calculation": ["r²SCAN single point, 13 runs: from 3 s (2 atoms, 500 k-points, spin-polarised) to 11 s (4 atoms, 4,320 k-points, spin-polarised) on 4 vCPUs (AMD EPYC), summing to 84 s.", "r²SCAN single point (8 atoms, 864 k-points, spin-polarised, light settings): 6 s on 16 vCPUs (Intel Xeon).", "r²SCAN relaxation, 4 runs (spin-polarised): from 9 s (2 atoms, 4,000 k-points, 6 steps) to 13 s (2 atoms, 9,826 k-points, 4 steps) on 4 vCPUs (AMD EPYC), summing to 43 s.", "r²SCAN relaxation (4 atoms, 5,488 k-points, spin-polarised, 5 steps): 16 s on 16 vCPUs (Intel Xeon).", "PBE0 single point, 6 runs (spin-polarised): from 51 s (2 atoms, 2,048 k-points) to 4.0 min (4 atoms, 1,024 k-points) on 16 vCPUs, summing to 12 min.", "PBE0 relaxation (4 atoms, 1,024 k-points, spin-polarised, 5 steps): 9.9 min on 16 vCPUs (AMD EPYC).", "Together these used 6.0 vCPU-hours."]}}